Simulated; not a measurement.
{"formula": "Fe2Pt3Ag", "space_group": "P4/mmm", "property": "plasma frequency and Fermi velocity", "method": {"name": "r²SCAN", "program": "The DFT code and BoltzTraP2 26.3.1", "known_error": "In our tests on 28 metals, its plasma frequencies missed the measured ones by 13% in the median and were mostly too high, most of all in the magnets Fe and FeSn, at 1.7 and 2.6 times the measured."}, "notes": ["BoltzTraP2 interpolated the bands from 225 irreducible k-points. The sums over the Fermi surface are at 300 K, without spin–orbit coupling. The plasma frequency is Drude's, unscreened. All electrons are taken to have one mean free path λ, which isn't calculated. Correlations that make electrons heavier are left out.", "These are the figures of the magnetic order that is given, and can change much with that order.", "The remaining notes are on the crystal's structure and ground state.", "r²SCAN puts the magnetic metals Cr, Fe and Co too low in energy beside many of their compounds, so one that has been made can seem unstable, most of all where that element is among its competing phases.", "r²SCAN can give a metal moments that are too large, or that the real one lacks, and can choose the wrong order."], "caution": "The crystal's structure or ground state is in some doubt; see the notes after the results.", "structure": {"cell": {"a": 2.776, "c": 11.435}, "sites": [["Fe", "2g", 0, 0, 0.1605], ["Pt", "1c", 0.5, 0.5, 0], ["Pt", "2h", 0.5, 0.5, 0.3131], ["Ag", "1b", 0, 0, 0.5]], "relaxed_in": "r²SCAN", "starting_structure": "a calculated one from the Alexandria database"}, "values": {"plasma_frequency_eV": 6.51, "rms_fermi_velocity_1e5_m_per_s": 6.01, "resistivity_times_mean_free_path_1e-16_ohm_m2": 8.38, "lowest_plasma_frequency_eV": 5.48, "highest_plasma_frequency_eV": 6.98, "resistivity_times_mean_free_path_along_best_axis_1e-16_ohm_m2": 6.92, "resistivity_times_mean_free_path_along_worst_axis_1e-16_ohm_m2": 14.5, "spin_polarisation_of_current_percent": 35}, "ground_state": {"method": "r²SCAN", "program": "dft", "energy_above_hull_meV_per_atom": 18, "magnetic_order": "ferromagnetic", "kind_of_order_is_decided_in_this_method": false}, "notes_on_the_results": {"notes": ["The plasma frequency is 6.98 eV in the ab plane and 5.48 along c, with a root mean square of 6.51.", "The resistivity times λ is 6.92 × 10⁻¹⁶ Ω m² in the ab plane and 14.5 along c, with a harmonic mean of 8.38.", "The mean plasma frequency is 5.36 eV for the majority spin and 3.70 eV for the minority spin, which add in squares. In these sums the two spins have 0.15 and 0.51 states per eV and atom, with root-mean-square velocities of 10.5 and 3.87 × 10⁵ m/s. With one relaxation time, the current's spin polarisation is 35%, in favour of the majority spin.", "The remaining notes are on the crystal's structure and ground state.", "The magnetic order is undecided, since the lowest states are too close to rank with confidence."]}, "run_times": {"this_property": ["r²SCAN single point with band energies, 3 runs (6 atoms, 1,568 k-points, spin-polarised): from 15 s (bands at 98 k-points) to 22 s (bands at 320 k-points) on 16 vCPUs (AMD EPYC), summing to 55 s.", "BoltzTraP2, band interpolation and Boltzmann transport, 2 runs (6 atoms, 17 bands): 32 s (98 irreducible k-points) and 41 s (225 irreducible k-points) on 4 vCPUs (AMD EPYC).", "Together these used 20 vCPU-minutes."]}}